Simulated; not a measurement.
{"formula": "TbNi(SO4)(OH)3", "space_group": "P2_12_12_1", "property": "magnetic ordering temperature, exchange couplings and magnons", "method": {"name": "r²SCAN+U (U = 2.4 eV on Ni) fit to collinear orders' energies, with a classical Monte Carlo", "program": "Our DFT code and UppASD 6.0.2", "known_error": "On oxides and fluorides with a U it was mostly too low, and came within a quarter of the measured ordering temperature for 7 of 9 in our first test but only 1 of 11 in a second, where it gave 0.1 to 2 times the measured one, and it was far too high for a ferromagnetic iodide."}, "notes": ["These values belong to the calculated collinear order, which may well not be the real one, and another order would have others.", "The couplings are from the energies of collinear orders, with the relaxed crystal held. 12 runs were made, in cells of up to 104 atoms. The k-meshes have 8 to 18 points.", "The model leaves out anisotropy, which can hold a collinear order against a small gain.", "The Curie–Weiss temperature is much rougher than an ordering temperature, and can have the wrong sign where couplings compete.", "A coupling's neighbours are the number of such pairs that an atom of its first site has, on average.", "With the same couplings, quantum spins S would have mean-field and Curie–Weiss temperatures (S + 1)/S times as large as these classical ones.", "With a U the couplings and magnons may still be too strong. Classical spins order too low, which can hide that in the temperature.", "The remaining notes are on the crystal's structure and ground state.", "A real form can lie above another if it is made at high pressure or temperature. DFT can also misrank two forms, as r²SCAN puts rutile above anatase, and hcp Co above bcc.", "Tb is calculated as trivalent, with its 4f electrons held in the core, so their moment and levels are left out. Its PAW file is pslibrary's, regenerated with an added f projector that was set by agreement with VASP.", "Tb's filled 4f level can really lie above the anions' bands, and narrow the gap greatly.", "In our tests on oxides of divalent Mn or Ni, the gap in r²SCAN with a U was mostly too narrow, by up to 1.8 eV.", "r²SCAN+U can choose the wrong magnetic order, or give one to a crystal that really has none."], "caution": "Some of these results are doubtful; see the notes after them.", "structure": {"cell": {"a": 6.19, "b": 6.52, "c": 13.316}, "sites": [["Tb", "4a", 0.2249, 0.1868, 0.4231], ["Ni", "4a", 0.0352, 0.2573, 0.9951], ["H", "4a", 0.0507, 0.0393, 0.6192], ["H", "4a", 0.0869, 0.9612, 0.1013], ["H", "4a", 0.1989, 0.7511, 0.3481], ["S", "4a", 0.2201, 0.525, 0.6823], ["O", "4a", -0.002, 0.9389, 0.8059], ["O", "4a", 0.0068, 0.562, 0.9474], ["O", "4a", 0.0244, 0.9541, 0.035], ["O", "4a", 0.1327, 0.6353, 0.1449], ["O", "4a", 0.1984, 0.3971, 0.2785], ["O", "4a", 0.2067, 0.8271, 0.4099], ["O", "4a", 0.2166, 0.6986, 0.6077]], "relaxed_in": "r²SCAN+U (U = 2.4 eV on Ni)", "starting_structure": "a measured one from the Crystallography Open Database"}, "values": {"curie_temperature_without_4f_moments_K": null, "mean_field_temperature_without_4f_moments_K": null, "curie_weiss_temperature_without_4f_moments_K": 14, "model_keeps_the_order": false, "magnon_bandwidth_meV": null, "mean_spins_with_what_they_induce_μB": {"Ni": 2.0}, "chief_couplings": [{"pair": "Ni–Ni", "distance_Å": 3.1, "neighbours": 2, "J_meV": 1.96}, {"pair": "Ni–Ni", "distance_Å": 6.19, "neighbours": 2, "J_meV": -0.06}, {"pair": "Ni–Ni", "distance_Å": 7.13, "neighbours": 2, "J_meV": -0.02}]}, "ground_state": {"method": "r²SCAN+U", "program": "our DFT code", "energy_above_hull_meV_per_atom": 8, "magnetic_order_without_4f_moments": "ferromagnetic", "kind_of_order_is_decided_in_this_method": false}, "notes_on_the_results": {"notes": ["They are fitted to E = −Σ J e·e over pairs of unit vectors, so a positive J favours parallel spins. There are 5 couplings, out to 7.3 Å, which take in those of longer bonds. Of the couplings, 2 are too small to tell from none, and taken as none. The fit has no separate term for one bond within that reach, at 7.30 Å, so its coupling is either missing or taken in by others. The fit misses the energies by 0.01 meV per spin, where those energies span 4.0 meV per spin. The 4f spins of Tb are left out, since those electrons are held in the core. So these results are for the other spins alone. In the real crystal the 4f spins couple to those, which can change the order, its temperature and its magnons, most where the other spins' own couplings are weak.", "All of one atom's couplings add up to: Ni +3.74 meV.", "Cooled in UppASD, the model ends in a spiral or canted state, 0.04 meV per spin below this order. That gain is 2.3% of the cooled state's energy. In that state the Ni–Ni pairs at 7.13 Å that are parallel in this order have a mean cosine of −1.00.", "In a classical Monte Carlo (UppASD) the cooled state orders at 1.6 K, against 15 K in mean field. Since that state isn't the collinear order that was calculated, neither of its temperatures is given as a value. In one direction its order has next to no stiffness, since its layers or chains are hardly coupled or since couplings cancel, and a lone layer or chain of such spins never quite orders. So the Monte Carlo's figure is only an estimate: the temperature at which the order spreads across the finite sample that was simulated, or across one of its layers. Whether and where the real crystal orders would depend on its anisotropy and on quantum fluctuations, which are left out.", "The remaining notes are on the crystal's structure and ground state.", "The crystal lies 8 meV per atom above another structure of this formula, a measured one (COD 1508439) in space group Pnma.", "The magnetic order is undecided, since the lowest states are too close to rank with confidence."]}, "run_times": {"this_property": ["Our DFT code, r²SCAN+U single point, 12 runs (spin-polarised): from 21 s (52 atoms, 18 k-points) to 44 s (104 atoms, 8 k-points) on 16 vCPUs (AMD EPYC), summing to 6.8 min.", "UppASD, classical Heisenberg Monte Carlo temperature scan with the model's ground state (4 spins and 12 couplings per cell, supercells of some thousands of spins): 45 s on 16 vCPUs (AMD EPYC).", "Together these used 2.0 vCPU-hours."]}}